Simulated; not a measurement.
{"formula": "Zr6MnSe2", "space_group": "P-62m", "property": "orbital make-up of the electronic states", "method": {"name": "r²SCAN, with Löwdin's projections of the states", "program": "our DFT code", "known_error": "In our tests on 61 crystals, our DFT code and VASP agreed within 0.05 eV on a centre and 1 point on a share nine times in ten, but another choice of orbitals often changes a share by 10 to 60% of itself, and typically moves a centre by 0.1 eV, or by 0.3 for an early metal's d and 0.7 for a metal's p."}, "notes": ["Our DFT code projects the states on free atoms' orbitals, made orthogonal by Löwdin's method, and our own script averages over energy, so counts and shares are approximate.", "A shell's centre is the mean energy of the middle 80% of its filled states, over all its element's atoms, and its marks are the means around their 10% and 90% points. Its count includes its share of the bonds, so a formally empty shell has one too.", "Energies are from the Fermi level, and states are counted down to −12 eV, or −17 for Zr 4d and Se 4p. A shell may have gaps between its marks, so its centre is a mean and needn't be a level. Weight in a distant band can pull a mark far out, and the centre too.", "Densities of states are of both spins, and are converged to about 5%, except beside narrow peaks and in dips. Those at the Fermi level are averaged over about 0.1 eV, so beside a steep edge they take in its tail.", "The rest of the states lies in shells that aren't named, such as most elements' outer s, or in no orbital, as between the atoms. Most metals' empty p shells aren't projected on, so their neighbours' counts and shares take in part of that weight.", "These states are calculated without spin–orbit coupling, which would split Se 4p.", "The remaining notes are on the crystal's structure and ground state.", "r²SCAN can give a metal moments that are too large, or that the real one lacks, and can choose the wrong order."], "values": {"filled_shells": {"Zr 4d": {"electrons_per_atom": 3.2, "centre_eV": -1.82, "lower_mark_eV": -5.3, "upper_mark_eV": -0.4}, "Mn 3d": {"electrons_per_atom": 5.8, "centre_eV": -2.27, "lower_mark_eV": -3.0, "upper_mark_eV": -0.7}, "Se 4p": {"electrons_per_atom": 4.4, "centre_eV": -5.58, "lower_mark_eV": -6.5, "upper_mark_eV": -3.6}}, "states_at_the_fermi_level_per_eV_per_atom": 0.63, "mean_states_per_eV_per_atom_in_ranges_from_the_fermi_level": {"−1.5 to 0 eV": 0.93, "−0.3 to 0 eV": 0.78, "0 to 0.3 eV": 0.54, "0 to 1.5 eV": 0.72}, "shares_at_the_fermi_level_percent": {"Zr 4d": 77, "Mn 3d": 12, "Se 4p": 2, "the rest": 9}, "states_at_the_fermi_level_per_eV_per_atom_of_its_element": {"Zr 4d": 0.72, "Mn 3d": 0.67, "Se 4p": 0.055}}, "structure": {"cell": {"a": 7.495, "c": 3.649}, "sites": [["Zr", "3f", 0.4174, 0, 0], ["Zr", "3g", 0.7523, 0, 0.5], ["Mn", "1a", 0, 0, 0], ["Se", "2d", "1/3", "2/3", 0.5]], "relaxed_in": "r²SCAN", "starting_structure": "a calculated one from the Alexandria database"}, "ground_state": {"method": "r²SCAN", "program": "our DFT code", "energy_above_hull_meV_per_atom": 46, "magnetic_order": "ferromagnetic"}, "notes_on_the_results": {"notes": ["Within 1.5 eV of the Fermi level the density of states, per eV and atom and averaged over about 0.1 eV, is highest (1.24) at −1.10 eV. It stays above half of that from −2.28 to +0.03 eV, which reaches beyond those 1.5 eV. Within 1.5 eV of the Fermi level it is lowest (0.53) at +0.15 eV."]}, "run_times": {"this_property": ["Our DFT code, r²SCAN single point with density of states (9 atoms, 360 k-points, 1,800-point k-mesh for the density of states, spin-polarised): 58 s on 16 vCPUs (AMD EPYC)."]}}